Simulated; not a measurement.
{"formula": "RhF3", "space_group": "Fd-3m", "property": "relaxed structure and formation energy", "method": {"name": "r²SCAN", "program": "dft", "known_error": "On oxides and halides in our tests, it missed measured formation enthalpies by 0.07 eV per atom and volumes by 1% on average. Its competing phases and elements may have used any of our builds. Put on one zero, their energies agreed within 0.13 meV per atom in nine of ten, but about one magnetic run in fifty ended in another state."}, "notes": ["The hull is built from a list of measured and predicted phases of these elements, in the same method. Most of those were relaxed by a learned potential and then loosely by DFT, which in a few left the potential's cell as it was.", "In our tests the cohesive energies of 22 transition metals missed by 0.4 eV per atom on average, and a compound carries its elements' errors in proportion.", "The formation energy is relative to fcc Rh and F₂ molecules.", "In our tests on compounds of Rh, Ir, Pd, Pt or Au with oxygen or a halogen, the gap in r²SCAN was typically 30 to 50% narrower than HSE06's, which may itself be too wide."], "values": {"formation_energy_eV_per_atom": -1.781, "energy_above_hull_meV_per_atom": 31, "cohesive_energy_eV_per_atom": 3.8, "band_gap_eV": 1.38, "gap_is_direct": false, "least_direct_gap_eV": 1.39, "density_g_per_cm3": 3.92, "volume_Å3_per_atom": 16.92, "magnetic_order": "none", "dimensions_of_bonding": 3, "is_polar": false, "nearest_neighbours_Å": {"Rh–F": 1.98}, "neighbours": {"Rh": "6 F at 1.98 Å [RhF₆ octahedron, angles 85 to 95°]", "F": "2 Rh at 1.98 Å (133° apart)"}, "shortest_distances_of_other_pairs_Å": {"Rh–Rh": 3.63}, "lowest_mixture_of_other_formulas": [{"formula": "RhF4", "space_group": "Fdd2", "share_of_atoms": 0.938, "formation_energy_eV_per_atom": -1.646, "structure_is_by_analogy": true}, {"formula": "Rh", "share_of_atoms": 0.062}], "energy_above_that_mixture_meV_per_atom": -238}, "measured": ["Measured on RhF3 (R-3c): formation enthalpy -143.6 kcal/mol, or -1.557 eV/atom (298 K).", "Measured on RhF3 (R-3c): formation enthalpy -143.6 kcal/mol (298 K).", "Measured on RhF3 (R-3c): volume 11.64 Å³/atom (diffraction)."], "structure": {"origin_choice": 2, "cell": {"a": 10.27}, "sites": [["Rh", "16c", 0, 0, 0], ["F", "48f", 0.3261, 0.125, 0.125]], "relaxed_in": "r²SCAN", "before_relaxation": {"source": "a calculated one from the Open Quantum Materials Database", "space_group": "Fd-3m", "origin_choice": 2, "cell": {"a": 9.954}, "sites": [["Rh", "16c", 0, 0, 0], ["F", "48f", 0.3399, 0.125, 0.125]]}}, "notes_on_the_results": {"notes": ["DFT reaches this structure both by itself and after a learned potential has taken the relaxation's first steps. No distortion of lower symmetry was looked for, except any that an order of spins or orbitals brings, so the crystal may be unstable against one.", "Through its 6 F, Rh shares corners with 6 Rh (Rh–F–Rh 133°).", "The crystal lies 31 meV per atom above another structure of this formula, a measured one (COD 2310599) in space group R-3c. That structure has a formation energy of −1.811 eV per atom and 11.7 Å³ per atom, and is listed with 8 atoms in its primitive cell. On its own mesh of k-points, that structure's gap is 1.4 eV in r²SCAN.", "No moments survive from a start with parallel spins.", "The band gap is indirect, from L to Γ. The least direct gap lies at Γ."]}, "run_times": {"relaxation_and_ground_state": ["The learned potential PET-MAD, first guess at the structure, which DFT may not use (16 atoms): 13 s on 4 vCPUs (Intel Xeon).", "r²SCAN single point, 3 runs (16 atoms): from 6 s (5×5×5 k-mesh) to 11 s (4×4×4 k-mesh, spin-polarised) on 4 vCPUs (AMD EPYC), summing to 24 s.", "r²SCAN relaxation, 2 runs (16 atoms, 5 steps): 8 s (3×3×3 k-mesh) and 11 s (4×4×4 k-mesh) on 4 vCPUs (AMD EPYC).", "r²SCAN single point with band energies, 2 runs (16 atoms, 4×4×4 k-mesh): 6 s (bands at 5 k-points) and 10 s (bands at 21 k-points) on 4 vCPUs (AMD EPYC).", "Together these used 4.8 vCPU-minutes."]}}